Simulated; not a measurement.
{"formula": "CrTi3Sn2(PO4)6", "space_group": "R3", "property": "magnetic ground state among collinear orders", "method": {"name": "r²SCAN+U (U = 1 eV on Cr and 1.4 eV on Ti)", "program": "dft", "known_error": "On oxides and halides with a U in our tests, it told rightly whether a magnet has a net moment or is an antiferromagnet in 158 of 184, missed measured ordered moments by 0.3 μB on average, and gave an order to 10 of 11 that really have none. Its competing phases and elements may have used one too. Put on one zero, their energies agreed within 0.13 meV per atom in nine of ten, but about one magnetic run in fifty ended in another state."}, "notes": ["The moments are spins alone, and a site's is that within a sphere whose radius is about 0.4 of its atom's shortest bond.", "A label such as Ti2 counts that element's sites, in the structure's order.", "The values with spin–orbit coupling rest on a further run, with no atom moved and the spins started along c. All the others leave it out.", "In our tests on oxides, the gap in r²SCAN with a U missed measured ones by 0.5 eV on average, and was about as often too wide as too narrow."], "caution": "Some of these results are doubtful; see the notes after them.", "structure": {"cell": {"a": 8.419, "c": 22.997}, "sites": [["Cr", "3a", 0, 0, 0.006], ["Ti", "3a", 0, 0, 0.2047], ["Ti", "3a", 0, 0, 0.5061], ["Ti", "3a", 0, 0, 0.7056], ["Sn", "3a", 0, 0, 0.3692], ["Sn", "3a", 0, 0, 0.8726], ["P", "9b", 0.0003, 0.7096, 0.6035], ["P", "9b", 0.0073, 0.2851, 0.101], ["O", "9b", 0.0249, 0.8243, 0.5479], ["O", "9b", 0.0773, 0.2207, 0.05], ["O", "9b", 0.0603, 0.2181, 0.7571], ["O", "9b", -0.0153, 0.8075, 0.2569], ["O", "9b", 0.1654, 0.7222, 0.3227], ["O", "9b", 0.1455, 0.4777, 0.8249], ["O", "9b", 0.1579, 0.4914, 0.1097], ["O", "9b", 0.1921, 0.7262, 0.6117]], "relaxed_in": "r²SCAN+U (U = 1 eV on Cr and 1.4 eV on Ti)", "starting_structure": "a calculated one from the Materials Project"}, "values": {"magnetic_order": "ferromagnetic", "kind_of_order_is_decided_in_this_method": false, "net_moment_μB_per_formula_unit": 4.0, "magnetisation_T": 0.099, "site_moments_μB": {"Cr": 2.39, "Ti2": 0.07, "Ti3": 0.67}, "with_spin_orbit": {"sizes_of_spin_moments_μB": {"Cr": 2.39, "Ti": {"from": 0.01, "to": 0.67}}, "net_spin_moment_μB_per_formula_unit": 4.0}, "without_it_on_the_same_k_points": {"sizes_of_spin_moments_μB": {"Cr": 2.39, "Ti": {"from": 0.01, "to": 0.67}}, "net_spin_moment_μB_per_formula_unit": 4.0}, "list_of_orders": [{"order": "parallel spins", "energy_meV_per_magnetic_atom": 0}, {"order": "spins opposed in none of the Cr–Ti3 pairs at 4.92 Å and all at 6.91 Å", "energy_meV_per_magnetic_atom": 0.1}, {"order": "spins opposed in 1/3 of the Cr–Ti3 pairs at 4.92 Å and none at 6.91 Å", "energy_meV_per_magnetic_atom": 0.2}, {"order": "spins opposed in 1/3 of the Cr–Ti3 pairs at 4.92 Å and all at 6.91 Å", "energy_meV_per_magnetic_atom": 0.2}, {"order": "spins opposed in all of the Cr–Ti3 pairs at 4.92 Å and all at 6.91 Å", "energy_meV_per_magnetic_atom": 0.4}]}, "ground_state": {"method": "r²SCAN+U", "program": "dft", "energy_above_hull_meV_per_atom": 7}, "notes_on_the_results": {"notes": ["A second start reached a lower form with another magnetic state, so the kind of order isn't decided.", "By their coarse meshes of k-points, the list's energies can be several meV off.", "The lowest orders that were compared lie within 1 meV per magnetic atom of each other, so in this method the crystal would order only below about 10 K, if at all, unless other pairs of spins couple more strongly.", "The crystal's relaxation moved far from the starting structure.", "Started from a learned potential's guess instead, DFT relaxes the crystal into another form, with space group R3 and 13.20 Å³ per atom, which is 5 meV per atom lower. That form is ferrimagnetic, with moments of up to 2.40 μB within atomic spheres.", "Another structure of this formula, one from the Materials Project in space group R3 too but with its atoms arranged differently, lies 5 meV per atom below the crystal.", "The magnetic order is undecided, since the lowest states are too close to rank with confidence. One of them has opposed spins and no net moment, and the values are for another.", "This is the lowest state found from nine collinear starts. The list's distances and energies, per magnetic atom, are from rougher runs with fewer k-points, on the structure relaxed from parallel spins. With the full k-points, and relaxed only where that promised a gain, the best other state lies 0.1 meV per magnetic atom higher. The list leaves out further states, from +0.3 up. The atoms that count as magnetic here are all of the Cr and 1/3 of the Ti.", "The electrons with a U may settle in several states, and this is the lowest that a search found in this cell."]}}